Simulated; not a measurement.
{"fragment": "MoO2(acac)2", "formula": "MoC10H14O6", "abbreviations": {"acac": "acetylacetonate, C5H7O2"}, "face": "Mo(321)", "about": "Part of a network of reactions for the thermal atomic layer deposition of Mo on itself. The slab was cut from the crystal at rev-vdW-DF2's lattice (a = 3.149 Å), and is 8.2 Å thick, with its lowest 45% of atoms held. It has narrow (110) terraces, between close-packed steps. In rev-vdW-DF2's tests of this slab with Cl, CO and an adatom, a finer k-mesh than the energies' moved an energy of adsorption by up to 0.02 eV (0.9%), a wider cell (where the site was the same) by 0.010 eV (0.5%), and more held layers by 0.007 eV (0.4%), where the percentages are of those energies' mean size.", "method": "Plane-wave PAW DFT. rev-vdW-DF2 made the structures and vibrations, from starts that learned potentials proposed, and r²SCAN+rVV10, optB88-vdW and RPBE are single points on those structures. optB88-vdW is close kin to rev-vdW-DF2, so their agreement shows little, and RPBE has no dispersion, so it binds large fragments too weakly. A star marks what is adsorbed. Each fragment is alone in its cell on a clean face, where a film that grows is crowded and rough. Energies are electronic, with no zero-point energy unless they say so. The slab is Mo99, with its lowest 45 atoms held, in a cell of 1.67 nm² by 27.5 Å, with a dipole correction. Its k-mesh is 2×2 shifted for structures and 2×2 shifted for energies, which are extrapolated from a Gaussian smearing of 0.2 eV. Each energy had a search for lower electronic states. rev-vdW-DF2's also tested for a magnet, and the other methods have spin only where it found one. Free molecules and solids were relaxed in rev-vdW-DF2 too, in cells and meshes of their own, and each method has one cutoff for them and the slab. Atoms count as bonded within 1.22 times the sum of their covalent radii plus 0.1 Å, and hollows of different stacking aren't told apart. Wavenumbers are with the slab held still, so by the reduced mass the stretch of a bond to one of its atoms is too low, by up to about half where that atom is much the lighter.", "search": "The learned potential PET-MAD relaxed 112 starts, which were made by bringing the free molecule down onto the face, and as that could put its centre on the slab, 72 more that were docked. It then tried 96 changes to the lowest. Another learned potential relaxed 144 more starts. DFT relaxed 5 of the proposed structures. Its state came from none of those searches' starts, but from a second search or a saddle's descent.", "known_errors": ["Against 9 binding energies of H, O and small molecules on Ru, Rh and Ir, derived from measurements, the mean absolute error was 0.33 eV (29% of the mean size) in rev-vdW-DF2, 0.49 (43%) in r²SCAN+rVV10, 0.33 (29%) in optB88-vdW and 0.29 (25%) in RPBE. In rev-vdW-DF2, all of them were too strong. RPBE's error is mostly that of NH₃ and two alkanes, which it binds too weakly or not at all. In rev-vdW-DF2, 7 differences between them of over 0.2 eV (0.61 on average) were 25% off, and 100% had the right sign. So rev-vdW-DF2 missed our pass mark (0.2 eV and 25%, with differences under 50% off and 85% right in sign). Trends between faces are barely tested. No measured case had a halogen, a precursor or a large ligand, or was on Mo or a compound.", "In all 26 whole reactions that were checked against tabulated enthalpies (of metal halides, carbonyls and RuO₄), all four methods put the way from the gaseous precursor to the film too far uphill, by a mean 1.6 to 1.9 eV a molecule (47% to 57% of the mean size). Their spread doesn't show this error, and how it's shared among the steps is unknown.", "A random 75 early fragments were searched again, about three times as hard and from another seed. In rev-vdW-DF2 that found a state over 0.1 eV lower (3% of a mean formation energy) in 6 of them, by at most 0.8 eV. The larger ones among them had had about 50 to 65 starts on PET-MAD, where later ones have 112."], "adsorption_energy_eV": {"reaction": "MoO2(acac)2(g) → MoO2(acac)2*", "rev-vdW-DF2": -7.17, "r²SCAN+rVV10": -8.0, "optB88-vdW": -6.97, "RPBE": -3.54, "range": "4.46 eV, 69% of their mean size (1.03 eV without RPBE)", "signs": "agree"}, "formation_energy_eV": {"reaction": "Mo(solid) + 10 CH4(g) + 6 H2O(g) → MoO2(acac)2* + 19 H2(g)", "rev-vdW-DF2": 3.11, "r²SCAN+rVV10": 3.77, "optB88-vdW": 2.66, "RPBE": 8.72, "range": "6.06 eV, 133% of their mean size (1.11 eV without RPBE)", "signs": "agree"}, "desorption": {"about": "Whole, by detailed balance with an ideal gas, assuming that every collision sticks with no barrier, on 15 sites a nm². It may react sooner. The adsorbate's atoms vibrate harmonically on a rigid slab, with imaginary modes and those under 50 cm⁻¹ raised to that, which understates the entropy of what is loosely bound.", "°C": [200, 300, 400], "rev-vdW-DF2_zero_point_change_on_adsorbing_eV": -0.14, "free_energy_of_adsorption_at_10_Pa_eV": {"rev-vdW-DF2": [-5.55, -5.18, -4.82], "r²SCAN+rVV10": [-6.38, -6.02, -5.66], "optB88-vdW": [-5.35, -4.98, -4.62], "RPBE": [-1.92, -1.55, -1.19]}, "log10_rate_constant_per_s": {"rev-vdW-DF2": [-55.4, -41.9, -32.5], "r²SCAN+rVV10": [-64.3, -49.3, -38.8], "optB88-vdW": [-53.3, -40.2, -31.0], "RPBE": [-16.8, -10.0, -5.3], "range": [47.5, 39.3, 33.5], "range_without_RPBE": [11.0, 9.1, 7.8]}}, "in_rev-vdW-DF2": {"bonded": "Mo to 6 Mo; O to 2 Mo (×3); C to 1 Mo; C to 3 Mo; H to 1 Mo; C to 2 Mo; O to 3 Mo", "bonds_to_the_slab_Å": {"Mo1–Mo(s)": [2.66, 2.68, 2.84, 2.97, 3.02, 3.18], "O15–Mo(s)": [2.08, 2.25], "C20–Mo(s)": [2.28], "C22–Mo(s)": [2.39, 2.42, 2.63], "H23–Mo(s)": [2.03], "C24–Mo(s)": [2.2, 2.69], "O29–Mo(s)": [2.12, 2.12], "O30–Mo(s)": [1.98, 1.99], "O31–Mo(s)": [2.05, 2.14, 2.16]}, "own_bonds_Å": {"C2–C6": 1.5, "Mo1–O7": 2.16, "C6–O7": 1.27, "C6–C8": 1.43, "C8–C10": 1.38, "C10–C11": 1.49, "C10–O15": 1.32, "C16–C20": 1.52, "Mo1–O21": 1.98, "C20–O21": 1.36, "C20–C22": 1.5, "C22–H23": 1.15, "C22–C24": 1.53, "C24–C25": 1.53, "C24–O29": 1.4, "Mo1–O30": 2.17, "Mo1–O31": 2.13}, "bader_charge_e": -3.32, "bader_charges_e": {"Mo1": 1.23, "C2": 0.0, "C6": 0.84, "O7": -1.14, "C8": -0.02, "C10": 0.63, "C11": 0.01, "O15": -1.18, "C16": 0.01, "C20": 0.4, "O21": -1.05, "C22": -0.35, "C24": 0.28, "C25": 0.01, "O29": -1.04, "O30": -1.02, "O31": -1.11}, "work_function_eV": {"clean": 4.46, "with_it": 3.81}, "d_band_centre_of_the_bonded_atoms_when_clean_eV": -0.19, "largest_move_of_a_slab_atom_Å": 0.23, "wavenumbers_cm-1": "32 50 75 93 100 109 114 121 132 134 146 150 161 174 187 198 215 220 237 255 265 280 285 301 331 343 358 366 386 408 446 453 457 482 494 512 530 531 560 595 609 632 646 745 790 802 919 921 926 953 976 983 996 1002 1005 1011 1017 1069 1114 1149 1164 1189 1224 1270 1317 1331 1331 1336 1347 1387 1402 1406 1408 1410 1417 1419 1425 1467 1557 2446 2790 2873 2887 2911 2926 2940 2953 2993 3003 3007 3044 3046 3104", "poses_and_their_eV_above_it_on_the_structures_mesh": [["Mo to 6 Mo; O to 2 Mo (×3); C to 1 Mo; C to 3 Mo; H to 1 Mo; C to 2 Mo; O to 3 Mo", 0.0], ["Mo to 6 Mo; H to 1 Mo; C to 2 Mo (×2); O to 1 Mo (×2); C to 1 Mo; O to 2 Mo (×2); O to 3 Mo", 0.46], ["Mo to 5 Mo; O to 1 Mo (×3); C to 2 Mo (×2); C to 1 Mo (×2); H to 1 Mo; O to 2 Mo; O to 3 Mo", 1.25], ["Mo to 3 Mo; C to 2 Mo; O to 1 Mo (×2); C to 1 Mo; O to 3 Mo", 1.51]], "structure_Å": "Mo1 0.00 0.00 0.95; C2 0.31 -0.24 4.92; H3 0.07 0.81 5.12; H4 -0.61 -0.71 4.55; H5 0.65 -0.74 5.84; C6 1.32 -0.31 3.81; O7 1.10 0.39 2.77; C8 2.47 -1.14 3.96; H9 2.62 -1.60 4.93; C10 3.46 -1.33 3.01; C11 4.73 -2.05 3.32; H12 5.59 -1.38 3.12; H13 4.77 -2.40 4.36; H14 4.85 -2.90 2.63; O15 3.33 -0.89 1.77; C16 -3.39 0.81 2.56; H17 -2.82 1.73 2.75; H18 -3.58 0.31 3.53; H19 -4.39 1.07 2.15; C20 -2.62 -0.12 1.64; O21 -1.44 -0.49 2.22; C22 -3.38 -1.19 0.92; H23 -4.47 -1.00 1.18; C24 -3.18 -2.66 1.29; C25 -4.20 -3.10 2.33; H26 -5.23 -2.89 2.01; H27 -4.12 -4.19 2.53; H28 -3.99 -2.59 3.29; O29 -1.93 -3.20 1.61; O30 0.62 -2.00 1.50; O31 1.36 1.52 0.33; Mo(s) 1.88 0.33 -1.39; Mo(s) -0.54 -1.03 -1.46; Mo(s) -2.51 0.53 -0.54; Mo(s) -0.31 2.04 -0.73; Mo(s) -0.39 -3.06 0.17; Mo(s) 2.06 -1.78 0.14; Mo(s) 4.47 -0.47 0.08; Mo(s) -2.94 -2.40 -1.38; Mo(s) -5.00 -0.69 -0.75; Mo(s) -2.74 -4.47 0.11; Mo(s) 2.19 3.23 -0.65"}, "doubts": ["Some of these results are doubtful; see the notes after them."], "notes_on_the_results": {"doubts": ["In DFT 1 of its 5 starts didn't stay whole, and the lowest of those became MoO(acac)2* + O*, so this minimum may be a high and short-lived one, whose energy is no guide to how strongly the face binds it."]}, "run_times": ["a search for a fragment's poses with the learned potential PET-MAD (130 atoms): 2,681 s on 16 vCPUs (Intel Xeon).", "relaxations with a learned potential, and not DFT (130 atoms): 60 s on one shared H100.", "rev-vdW-DF2 relaxation of a slab, 6 runs (99 to 130 atoms): 82 to 2,059 s each on 16 vCPUs (AMD EPYC, Intel Xeon).", "rev-vdW-DF2 single point on a slab, with a search for lower electronic states, 3 runs (99 to 130 atoms): 55 to 2,209 s each on 16 vCPUs (AMD EPYC, Intel Xeon).", "r²SCAN+rVV10 single point on a slab, with a search for lower electronic states, 2 runs (99 to 130 atoms): 239 to 462 s each on 16 vCPUs (AMD EPYC, Intel Xeon).", "optB88-vdW single point on a slab, with a search for lower electronic states, 2 runs (99 to 130 atoms): 105 to 134 s each on 16 vCPUs (AMD EPYC, Intel Xeon).", "RPBE single point on a slab, with a search for lower electronic states, 2 runs (99 to 130 atoms): 40 to 71 s each on 16 vCPUs (AMD EPYC).", "rev-vdW-DF2 force constants of an adsorbate by finite differences in the DFT code, 6 runs (130 atoms): 1,117 to 4,003 s each on 16 vCPUs (AMD EPYC, Intel Xeon)."]}